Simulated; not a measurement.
{"formula": "TlFe2S2", "space_group": "Cmcm", "property": "relaxed structure and formation energy", "method": {"name": "r²SCAN", "program": "our DFT code", "known_error": "On compounds other than oxides and halides in our tests, it missed measured formation enthalpies by 0.06 eV per atom and volumes by 1.6% on average. Its competing phases and elements may have used any of our builds. Put on one zero, their energies agreed within 0.13 meV per atom in nine of ten, but about one magnetic run in fifty ended in another state."}, "notes": ["DFT took every step of the relaxation. No distortion of lower symmetry was looked for, except any that an order of spins or orbitals brings, so the crystal may be unstable against one.", "The values with spin–orbit coupling rest on a further run, with no atom moved and the spins started along c. All the others leave it out. In our tests on six compounds, our DFT code and VASP differed by 0.01 eV per atom on average in the coupling's effect on the formation energy.", "The hull is built from a list of measured and predicted phases of these elements, in the same method. Most of those were relaxed by a learned potential and then loosely by DFT, which in a few left the potential's cell as it was.", "In our tests the cohesive energies of 22 transition metals missed by 0.4 eV per atom on average, and a compound carries its elements' errors in proportion.", "Without spin–orbit coupling, which lowers free atoms of Tl, Pb, Bi and Po, the cohesive energy is too high.", "A label such as S1 counts that element's sites, in the structure's order.", "Its gap is called direct or indirect in the zone of the magnetic cell, which is twice as large as the crystal's primitive cell and folds its bands.", "In square sheets of Fe in tetrahedra, r²SCAN gives moments that are too large, and often a gap. Real crystals with such sheets are mostly metals, with smaller moments or, as in FeSe and LiFeAs, no magnetic order.", "r²SCAN can choose the wrong magnetic order, or give one to a crystal that really has none.", "r²SCAN puts the magnetic metals Cr, Fe and Co too low in energy beside many of their compounds, so this crystal's energy above the hull may be too high."], "caution": "Some of these results are doubtful; see the notes after them.", "values": {"formation_energy_eV_per_atom": -0.472, "energy_above_hull_meV_per_atom": 19, "cohesive_energy_eV_per_atom": 3.94, "band_gap_eV": 0.26, "gap_is_direct": false, "least_direct_gap_eV": 0.32, "density_g_per_cm3": 6.43, "volume_Å3_per_atom": 19.63, "magnetic_order": "antiferromagnetic", "kind_of_order_is_decided_in_this_method": false, "net_moment_μB_per_formula_unit": 0.0, "formation_energy_with_spin_orbit_eV_per_atom": -0.442, "band_gap_with_spin_orbit_eV": 0.21, "dimensions_of_bonding": 3, "is_polar": false, "nearest_neighbours_Å": {"Fe–S": 2.34, "Tl–S": 3.24}, "neighbours": {"Tl": "8 S at 3.24 to 3.48 Å and 4 Tl at 3.78 Å [TlS₈ cube]", "Fe": "4 S (2 at 2.34 and 2 at 2.38 Å) and 4 Fe (1 at 2.49, 2 at 2.66 and 1 at 2.86 Å) [FeS₄ tetrahedron, angles 105 to 117°]", "S1": "4 Fe at 2.34 Å and 4 Tl (2 at 3.39 and 2 at 3.48 Å)", "S2": "4 Fe at 2.38 Å and 4 Tl (2 at 3.24 and 2 at 3.34 Å)"}, "shortest_distances_of_other_pairs_Å": {"Tl–Fe": 3.83}, "lowest_mixture_of_other_formulas": [{"formula": "Tl2Fe3S4", "space_group": "Ibam", "share_of_atoms": 0.9, "formation_energy_eV_per_atom": -0.546, "structure_is_from": "the Materials Project"}, {"formula": "Fe", "share_of_atoms": 0.1}], "energy_above_that_mixture_meV_per_atom": 19}, "structure": {"cell": {"a": 5.352, "b": 13.773, "c": 5.327}, "sites": [["Tl", "4c", 0, 0.2444, 0.25], ["Fe", "8e", 0.2325, 0, 0], ["S", "4c", 0, 0.5935, 0.25], ["S", "4c", 0, 0.8894, 0.25]], "relaxed_in": "r²SCAN", "before_relaxation": {"source": "a calculated one from the Materials Project", "space_group": "I4/mmm", "cell": {"a": 3.626, "c": 14.529}, "sites": [["Tl", "2a", 0, 0, 0], ["Fe", "4d", 0, 0.5, 0.25], ["S", "4e", 0, 0, 0.3527]]}}, "notes_on_the_results": {"notes": ["The crystal's relaxation began in space group I4/mmm with 5 atoms in the primitive cell, and didn't keep that symmetry.", "Through its 8 S, Tl shares faces with 4 Tl, edges with 4 Tl and 8 Fe, and corners with 16 Fe. Through its 4 S, Fe shares edges with 4 Tl and 4 Fe, and corners with 8 Tl and 4 Fe (Fe–S–Fe 100 to 113°).", "Started from a learned potential's guess instead, DFT relaxes the crystal into another form, which isn't clearly lower.", "The formation energy is relative to hcp Tl, ferromagnetic bcc Fe and orthorhombic S₈.", "No other structure of this formula was found to lie lower.", "The magnetic order is undecided, since the states that were compared may fill their orbitals differently.", "Against the structure on which the magnetic orders were first compared, the lowest one's relaxation strains the crystal by up to 2.0% and shifts atoms by up to 0.16 Å.", "Spin–orbit coupling changes the gap by at most a third, and on average narrows the direct gaps by under a third of the least one, so the bands are taken not to be inverted by it."]}, "run_times": {"relaxation_and_ground_state": ["Our DFT code, r²SCAN single point, 27 runs: from 6 s (5 atoms, 576 k-points, light settings) to 26 s (10 atoms, 256 k-points, spin-polarised, light settings) on 4 vCPUs (AMD EPYC), summing to 6.0 min.", "Our DFT code, r²SCAN single point, 15 runs (spin-polarised, light settings): from 5 s (10 atoms, 288 k-points) to 33 s (20 atoms, 144 k-points) on 16 vCPUs (AMD EPYC), summing to 3.3 min.", "Our DFT code, r²SCAN relaxation, 6 runs (5 atoms): from 9 s (400 k-points, 2 steps) to 23 s (400 k-points, spin-polarised, 6 steps) on 4 vCPUs (AMD EPYC), summing to 83 s.", "Our DFT code, r²SCAN relaxation, 25 runs: from 8 s (5 atoms, 1,125 k-points, 5 steps) to 54 s (20 atoms, 100 k-points, spin-polarised, 10 steps) on 16 vCPUs (AMD EPYC), summing to 9.2 min.", "Our DFT code, r²SCAN single point, 2 runs (5 atoms, 512 k-points, spin-polarised, light settings): 26 s each on 4 vCPUs (AMD EPYC).", "Our DFT code, r²SCAN single point with band energies, 5 runs (20 atoms, spin-polarised): from 13 s (96 k-points, bands at 6 k-points) to 40 s (96 k-points, bands at 45 k-points) on 16 vCPUs (AMD EPYC), summing to 2.2 min.", "Our DFT code, r²SCAN+SOC single point with band energies, 2 runs (20 atoms, 36 k-points): 4.7 min (bands at 17 k-points) and 31 min (with a search for the band edges over many further k-points) on 16 vCPUs (AMD EPYC).", "Together these used 14 vCPU-hours."]}}